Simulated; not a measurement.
{"formula": "Y3BiS6", "space_group": "R-3", "property": "lattice thermal conductivity", "of": {"temperature_K": 600}, "method": {"name": "the phonons' Boltzmann equation with three-phonon, four-phonon and isotope scattering, and wave-like tunnelling between branches, on forces from r²SCAN+rVV10", "program": "The DFT code, phono3py 4.13 and FourPhonon 1.3, with our own scripts for the force constants", "known_error": "In our test of r²SCAN near 300 K on 44 crystals that are bonded in three dimensions, it lay typically 13% above single crystals' measured values and 50% above polycrystals', and one in ten was off by a factor of 2."}, "notes": ["The crystal is taken as perfectly ordered, and any mixing of its elements on one kind of site, as in a solid solution, would usually lower the conductivity, and greatly if their masses differ widely.", "The conductivity is a mean over directions, for the perfect lattice as it is at 0 K, whether or not that survives to this temperature.", "The force constants were fitted to the forces in 70 randomly displaced supercells, with Born charges found by perturbation theory with r²SCAN.", "The strongest bonds set the cubic forces' share, which says little of a loosely held atom.", "The carriers' medians are weighted by the heat that each mode carries, and that of the free path needn't be the product of the other two. These medians follow whichever modes still carry the heat, so more scattering can raise them.", "Branches are counted from the lowest at each wavevector.", "The phonons' mesh has 375 wavevectors, and a listed mode's share of the heat is that of all its equivalent wavevectors together. The modes nearest Γ also stand for the longer waves that the mesh misses, so their shares, and those of the lowest frequencies, depend on the mesh.", "Tunnelling between branches is in the conductivity, and is left out of the shares of the heat and of the medians.", "An element's sites are numbered in the order in which the structure lists them.", "Wavevectors q are in the reciprocal axes of the conventional cell.", "The vibrations are calculated without spin–orbit coupling, which can shift them with such heavy atoms.", "The remaining notes are on the crystal's structure and ground state.", "Without spin–orbit coupling, the gap in r²SCAN+rVV10 of a compound of Pb, Bi or Po can be far wider than the real one, as it is in PbTe and Bi₂Te₃.", "With spin–orbit coupling a gap in r²SCAN+rVV10 is usually too narrow, so it needn't be nearer the real one than the gap without."], "values": {"conductivity_W_per_m_K": 1.7, "conductivity_by_axis_W_per_m_K": {"a": 1.7, "b": 1.7, "c": 1.7}, "isotopically_pure_conductivity_W_per_m_K": 1.7, "conductivity_in_100_nm_grains_W_per_m_K": 1.2, "conductivity_by_axis_within_one_100_nm_grain_W_per_m_K": {"a": 1.2, "b": 1.2, "c": 1.2}, "frequency_below_which_heat_is_carried_in_100_nm_grains_cm-1": {"50%": 39, "90%": 130}, "percent_of_heat_by_the_lowest_three_branches_in_100_nm_grains": 63, "lattice_thermal_diffusivity_mm2_per_s": 1.1, "isochoric_heat_capacity_MJ_per_m3_K": 1.56, "heat_carriers": {"median_free_path_nm": 42, "median_speed_km_per_s": 2.1, "median_lifetime_ps": 14, "percent_of_heat_capacity_that_carries_half_the_heat": 0.37}, "frequency_below_which_heat_is_carried_cm-1": {"50%": 32, "90%": 111}, "percent_of_heat_by_frequency_cm-1": {"0 to 20": 24, "20 to 40": 46, "40 to 60": 10, "60 to 80": 4, "80 to 100": 4, "100 to 120": 5, "120 to 140": 2, "140 to 160": 2, "over 160": 4}, "percent_of_heat_by_branch": {"1": 22, "2": 33, "3": 19, "4": 2, "5": 2, "6": 3, "7 to 60": 18}, "modes_that_carry_the_most_heat": [{"branch": 2, "at": "q = (1/5, 0, 0)", "equivalent_wavevectors": 6, "frequency_cm-1": 17, "speed_km_per_s": 2.5, "lifetime_ps": 62, "percent_of_heat": 7.4}, {"branch": 3, "at": "q = (1/5, 0, 0)", "equivalent_wavevectors": 6, "frequency_cm-1": 32, "speed_km_per_s": 4.5, "lifetime_ps": 18, "percent_of_heat": 7.0}, {"branch": 3, "at": "q = (0, 1/5, 1/5)", "equivalent_wavevectors": 6, "frequency_cm-1": 40, "speed_km_per_s": 4.4, "lifetime_ps": 14, "percent_of_heat": 4.2}, {"branch": 3, "at": "q = (1/5, 0, 1/5)", "equivalent_wavevectors": 6, "frequency_cm-1": 39, "speed_km_per_s": 4.4, "lifetime_ps": 14, "percent_of_heat": 4.0}, {"branch": 1, "at": "q = (1/5, 0, 0)", "equivalent_wavevectors": 6, "frequency_cm-1": 14, "speed_km_per_s": 2.1, "lifetime_ps": 41, "percent_of_heat": 3.6}, {"branch": 2, "at": "q = (1/5, 0, 1/5)", "equivalent_wavevectors": 6, "frequency_cm-1": 20, "speed_km_per_s": 2.4, "lifetime_ps": 38, "percent_of_heat": 3.4}, {"branch": 2, "at": "q = (0, 0, 1/5)", "equivalent_wavevectors": 2, "frequency_cm-1": 11, "speed_km_per_s": 2.2, "lifetime_ps": 150, "percent_of_heat": 3.3}, {"branch": 1, "at": "q = (0, 0, 1/5)", "equivalent_wavevectors": 2, "frequency_cm-1": 11, "speed_km_per_s": 2.2, "lifetime_ps": 150, "percent_of_heat": 3.3}], "heat_capacity_weighted_anharmonic_linewidth_percent_of_frequency": 3.9, "cubic_forces_at_classical_thermal_displacements_percent_of_harmonic": 26, "four_phonon_percent_of_heat_carrying_phonons_scattering": 10, "tunnelling_percent_of_conductivity": 21}, "structure": {"cell": {"a": 11.461, "c": 13.767}, "sites": [["Y", "18f", 0.0485, 0.2691, 0.2053], ["Bi", "3a", 0, 0, 0], ["Bi", "3b", 0, 0, 0.5], ["S", "18f", 0.0175, 0.2175, 0.3984], ["S", "18f", 0.0308, 0.1927, 0.8688]], "relaxed_in": "r²SCAN+rVV10", "starting_structure": "a calculated one from the Alexandria database"}, "ground_state": {"method": "r²SCAN+rVV10", "program": "dft", "energy_above_hull_meV_per_atom": 66, "magnetic_order": "none"}, "notes_on_the_results": {"notes": ["The conductivity would be 9% higher without four-phonon scattering, and unchanged in the relaxation-time approximation.", "Our own correction for the longest sound waves, which phono3py's mesh samples poorly, gives 14% of the conductivity.", "The grains' walls are taken to scatter every phonon. The conductivity in grains includes 0.35 W/(m K) of tunnelling, which was calculated again with the walls' scattering added to the modes' widths. The values by axis within one grain include tunnelling.", "Tunnelling isn't calculated again for the mean values without four-phonon scattering and with one isotope of each element, but is held at 0.35 W/(m K).", "By the fitted force constants, the lowest optical mode at Γ is 50 cm⁻¹, with 48% of its kinetic energy on Bi (37% on Bi1 and 11% on Bi2), 27% on S (18% on S2) and 25% on Y; and the lowest mode of the waves that double the cell, at q = (1/2, 0, 1/2), is 39 cm⁻¹, with 47% of its kinetic energy on Bi (47% on Bi1), 27% on Y and 26% on S (20% on S2). Under 40 cm⁻¹ the fit can be off by tens of cm⁻¹, and can hide a weak instability. A mode can be low because its atoms are heavy, so these shares needn't show which atom is held most loosely.", "A separate calculation of its harmonic spectrum, by frozen waves, found no imaginary mode at its own wavevectors.", "The remaining notes are on the crystal's structure and ground state.", "Another structure of this formula, one from Alexandria in space group P2_1/m, lies 45 meV per atom below the crystal."]}, "run_times": {"this_property": ["Drawing of randomly displaced supercells: 2 s on 4 vCPUs (Intel Xeon).", "r²SCAN+rVV10 single point, 74 runs: from 8 s (60 atoms, 4 k-points) to 53 s (100 atoms, 4 k-points) on 16 vCPUs, summing to 28 min.", "r²SCAN DFPT permittivity and Born charges with their ground state (20 atoms, 32 k-points, further k-points of its own for the field's response): 14 s on 16 vCPUs (AMD EPYC).", "phono3py and FourPhonon, phonon Boltzmann transport with three-phonon scattering and randomly sampled four-phonon processes, after a fit of force constants to given forces (20 atoms, 375 three-phonon q-points): 5.2 min on 16 vCPUs (AMD EPYC).", "Together these used 8.8 vCPU-hours."]}}